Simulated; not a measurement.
{"material": "amorphous SiO₂/largely crystalline HfO₂ with an oxide layer of 75% Nb and 25% Ga", "family": "dipole layers between amorphous silica and largely crystalline hafnia", "design": {"dopant": "Ga", "codopant": "Nb", "share": 75}, "added_cations_1e14_per_cm2": {"Ga": 1.81, "Nb": 5.44}, "method": "Learned potentials made this structure. NEP89 quenched the two films, and PET-MAD relaxed them, and then, with every mass set to 25 u, melted the middle of the stack at 5000 K, held it at 3200 K for 4.5 ps, cooled it to 1400 K in 9 ps and then to 100 K, and relaxed it. r²SCAN at 500 eV (PAW, Γ point, dipole correction) then relaxed it for up to 12 steps, towards 0.12 eV/Å. Atoms tagged 0 stayed where the potentials put them, and those tagged 2 moved as one body. The undoped stacks' and crystalline oxides' values were calculated beforehand in the DFT code, with the same PAW files. A threshold shift is the vacuum step of a blank, which is the same stack with a layer of HfO₂, less this stack's.", "check_against_measurements": "This method missed its check: for six elements, differences between mean shifts were 0.32 V off, where 0.25 was allowed and predicting no change gives 0.44. That supports a large change's direction, and not its size. The other quantities are unchecked. No measured shift was compared for Ga. No measured shift was compared for Nb.", "limits": "There is no silicon channel, gate metal or fixed charge, and the layer was put at the interface by hand. The potentials have no explicit long-range electrostatics. PET-MAD's energies favour large dipoles more than r²SCAN's do, so it probably exaggerates differences between layers. The slab's free faces can set its gap. The melt's height is fixed by an assumed volume for each oxide, which the added thickness mostly repeats.", "note": "This is one small glass. Its step scatters from glass to glass by 0.6 to 1.2 V, depending on the layer, so only the mean of many is a prediction. A state's shares are as the DFT code divides it among the atoms, and another division would give other shares.", "zero_of_the_shifts": "The blank only adds HfO₂ to HfO₂, which should shift nothing, yet its vacuum step lies 0.26 ± 0.05 V from that of the stack with no layer, for an unknown cause. So the zero of these shifts is unsure by about that much, and those from the blank were mostly more negative than the measured ones. This layer's mean shift is negative from the blank and positive from the stack with no layer, so the calculation doesn't show which way it moves a threshold.", "threshold_shift_of_all_cells_V": {"mean": -0.053, "standard_error": 0.064, "cells": 125, "mean_from_the_stack_with_no_layer": 0.201}, "r2SCAN": {"vacuum_step_hafnia_less_silica_eV": -1.317, "slab_gap_eV": 3.174, "highest_filled_state_shares": {"O": 0.95, "Si": 0.0, "Hf": 0.05, "Nb": 0.0, "Ga": 0.0}, "lowest_empty_state_shares": {"O": 0.33, "Si": 0.01, "Hf": 0.02, "Nb": 0.64, "Ga": 0.0}, "threshold_shift_V": -0.254, "largest_force_left_eV_per_angstrom": 0.097, "dopants": {"Ga": {"effective_coordination_number": 3.92, "oxygen_bond_angstrom": 1.848, "share_of_its_oxygens_on_Si": 0.25, "share_of_its_oxygens_on_Hf": 0.5}, "Nb": {"effective_coordination_number": 4.79, "oxygen_bond_angstrom": 1.93, "share_of_its_oxygens_on_Si": 0.19, "share_of_its_oxygens_on_Hf": 0.67}}, "Si_O_Si_bridges": 44, "oxygens_on_one_Si": 8, "O_O_bonds": 0}, "structure_from_the_learned_potentials": {"cell_angstrom": [10.5, 10.5, 29.0], "elements": "O Si Si O O Si Si O O Si O O O O O O Si Si O O O O O Si O O O O O Si O O Si Si Si O O O O O Si O Si O O Si O Si O O O O O O Si Si Si O Si O Si O O O O O Si Si Si O O O O O O O Hf O O Hf Hf O Hf O Hf O O Hf O O O Hf O O Hf O Hf O O Hf O O O O Hf O O O Hf Hf O O O Hf O Hf O Hf O O O Hf O Hf O Hf O O O Hf O O Hf O O Hf O Hf O O O Hf O O O O Nb O O O Ga O Nb O O O O O Nb O Nb O Nb O Ga Nb O O O O", "tags": "01110110100100100000110011110000010110001101001101000110001101001101100012212112121121211212222111121122221221122221211121122112121112212211212211111111111111111111111111", "positions_angstrom": [[3.617, 1.126, 7.183], [10.308, 2.963, 10.808], [5.844, 8.892, 10.18], [7.553, 0.65, 9.602], [2.63, 7.328, 5.356], [6.691, 5.446, 11.409], [2.369, 1.585, 11.02], [6.095, 4.151, 5.594], [7.005, 4.15, 12.33], [1.507, 3.139, 5.979], [9.418, 0.23, 5.81], [2.227, 8.424, 9.921], [2.141, 4.634, 5.74], [0.182, 6.115, 5.802], [5.995, 2.654, 9.933], [10.441, 2.784, 5.647], [6.279, 2.517, 5.784], [1.749, 6.162, 6.132], [7.219, 9.412, 6.662], [8.988, 1.961, 7.733], [1.633, 0.17, 11.228], [8.794, 4.734, 14.496], [2.459, 2.173, 5.082], [8.832, 9.543, 6.763], [6.734, 1.267, 12.113], [2.85, 5.977, 11.081], [7.838, 5.71, 10.339], [0.877, 8.398, 12.253], [9.32, 8.074, 6.367], [2.61, 7.685, 8.452], [4.846, 8.746, 6.123], [6.202, 2.205, 7.383], [6.778, 5.261, 6.584], [7.361, 8.085, 12.502], [9.443, 6.507, 6.738], [9.85, 1.554, 10.148], [5.316, 10.427, 10.347], [1.699, 2.822, 7.574], [9.465, 6.393, 8.37], [7.808, 2.2, 5.332], [10.291, 7.221, 12.263], [5.308, 5.345, 10.599], [3.26, 8.761, 5.9], [10.181, 6.712, 10.75], [5.09, 1.649, 5.067], [9.194, 1.832, 6.108], [3.074, 1.489, 9.594], [2.08, 9.125, 11.433], [9.324, 9.931, 8.262], [9.888, 4.198, 9.865], [3.969, 6.852, 8.766], [2.619, 8.9, 7.378], [6.53, 4.688, 8.084], [8.921, 7.793, 12.877], [6.368, 1.185, 10.549], [3.077, 2.262, 8.21], [6.088, 8.315, 7.029], [6.265, 6.781, 6.539], [9.35, 5.72, 9.808], [1.405, 2.872, 10.907], [3.602, 1.123, 5.552], [3.379, 1.939, 12.215], [8.343, 5.433, 6.239], [1.749, 6.509, 7.74], [4.173, 6.071, 20.154], [0.426, 5.96, 13.094], [5.746, 3.326, 8.461], [8.98, 0.889, 8.948], [4.188, 6.495, 10.358], [5.972, 8.356, 8.662], [3.092, 10.142, 5.05], [4.138, 3.494, 8.31], [9.285, 8.749, 19.178], [0.276, 7.869, 21.927], [0.325, 9.62, 23.882], [1.965, 9.366, 20.346], [1.691, 9.618, 22.407], [7.037, 2.488, 14.773], [9.528, 4.43, 18.885], [6.939, 2.612, 22.425], [7.352, 7.778, 19.312], [5.528, 0.867, 21.937], [9.052, 5.264, 17.174], [1.499, 2.519, 20.277], [9.531, 4.363, 23.517], [2.072, 10.265, 15.249], [8.383, 9.616, 23.947], [0.713, 4.318, 19.791], [7.627, 6.7, 17.536], [8.051, 4.362, 22.139], [6.635, 2.729, 20.312], [6.939, 6.113, 22.425], [3.126, 9.617, 23.941], [8.385, 6.116, 23.947], [1.69, 2.618, 22.404], [8.11, 3.549, 16.85], [3.923, 7.946, 19.852], [4.121, 3.043, 19.405], [5.45, 7.836, 18.477], [6.943, 9.614, 22.421], [7.418, 0.242, 15.695], [1.608, 7.769, 15.727], [5.569, 2.612, 23.898], [5.524, 4.361, 21.939], [1.689, 6.119, 22.407], [2.805, 7.869, 22.123], [4.632, 1.04, 14.412], [8.054, 7.864, 22.134], [9.529, 7.865, 23.517], [5.469, 4.476, 19.869], [5.942, 1.701, 17.656], [5.525, 7.858, 21.938], [8.384, 2.612, 23.95], [9.532, 0.865, 23.516], [5.57, 6.11, 23.898], [1.262, 1.138, 16.349], [0.274, 4.367, 21.926], [6.049, 0.919, 19.611], [6.681, 9.115, 13.51], [7.987, 0.829, 18.671], [0.327, 2.618, 23.883], [3.556, 3.604, 17.547], [6.788, 9.552, 20.235], [4.272, 4.366, 23.519], [5.569, 9.614, 23.888], [0.664, 7.943, 19.586], [1.24, 6.174, 20.356], [2.808, 0.866, 22.121], [3.19, 9.207, 12.672], [4.273, 7.865, 23.519], [5.335, 4.791, 17.847], [6.98, 6.099, 20.265], [2.429, 0.802, 19.564], [2.804, 4.37, 22.123], [0.325, 6.116, 23.884], [6.463, 0.536, 13.946], [0.279, 0.872, 21.925], [4.274, 0.865, 23.518], [2.588, 1.708, 17.798], [0.065, 6.744, 17.982], [8.056, 0.864, 22.13], [5.346, 6.575, 16.742], [3.127, 2.617, 23.934], [3.127, 6.119, 23.938], [4.499, 8.231, 15.646], [2.002, 4.018, 13.518], [3.639, 2.601, 13.992], [9.881, 3.257, 12.376], [7.254, 8.659, 10.977], [1.906, 4.506, 18.172], [2.298, 5.684, 12.753], [0.933, 10.442, 18.352], [7.648, 1.689, 16.85], [9.711, 1.013, 16.846], [6.33, 5.658, 15.305], [4.876, 3.887, 13.95], [4.789, 7.902, 10.924], [4.236, 10.408, 19.529], [3.048, 8.582, 14.539], [0.317, 2.478, 14.983], [6.952, 4.256, 14.219], [2.452, 7.621, 18.484], [1.637, 6.356, 16.861], [3.074, 6.852, 13.869], [9.586, 10.471, 18.418], [0.053, 3.981, 14.017], [0.343, 5.194, 15.971], [2.844, 2.759, 15.717], [3.45, 5.712, 16.538], [6.648, 6.616, 12.547]]}, "structure_after_r2SCAN": {"cell_angstrom": [10.5, 10.5, 29.0], "elements": "O Si Si O O Si Si O O Si O O O O O O Si Si O O O O O Si O O O O O Si O O Si Si Si O O O O O Si O Si O O Si O Si O O O O O O Si Si Si O Si O Si O O O O O Si Si Si O O O O O O O Hf O O Hf Hf O Hf O Hf O O Hf O O O Hf O O Hf O Hf O O Hf O O O O Hf O O O Hf Hf O O O Hf O Hf O Hf O O O Hf O Hf O Hf O O O Hf O O Hf O O Hf O Hf O O O Hf O O O O Nb O O O Ga O Nb O O O O O Nb O Nb O Nb O Ga Nb O O O O", "tags": "01110110100100100000110011110000010110001101001101000110001101001101100012212112121121211212222111121122221221122221211121122112121112212211212211111111111111111111111111", "positions_angstrom": [[3.617, 1.126, 7.183], [10.276, 2.936, 10.786], [5.847, 8.845, 10.189], [7.495, 0.605, 9.519], [2.63, 7.328, 5.356], [6.702, 5.374, 11.366], [2.339, 1.522, 10.978], [6.095, 4.151, 5.594], [7.038, 4.07, 12.279], [1.507, 3.139, 5.979], [9.418, 0.23, 5.81], [2.212, 8.401, 9.914], [2.141, 4.634, 5.74], [0.182, 6.115, 5.802], [5.982, 2.623, 9.925], [10.441, 2.784, 5.647], [6.279, 2.517, 5.784], [1.749, 6.162, 6.132], [7.219, 9.412, 6.662], [8.988, 1.961, 7.733], [1.583, 0.124, 11.218], [8.843, 4.618, 14.576], [2.459, 2.173, 5.082], [8.832, 9.543, 6.763], [6.793, 1.209, 12.062], [2.838, 5.886, 11.0], [7.846, 5.653, 10.301], [0.904, 8.33, 12.26], [9.32, 8.074, 6.367], [2.61, 7.685, 8.452], [4.846, 8.746, 6.123], [6.202, 2.205, 7.383], [6.778, 5.261, 6.584], [7.388, 7.99, 12.46], [9.443, 6.507, 6.738], [9.764, 1.526, 10.175], [5.304, 10.373, 10.378], [1.699, 2.822, 7.574], [9.465, 6.393, 8.37], [7.808, 2.2, 5.332], [10.325, 7.146, 12.263], [5.308, 5.279, 10.575], [3.26, 8.761, 5.9], [10.202, 6.634, 10.753], [5.09, 1.649, 5.067], [9.194, 1.832, 6.108], [3.052, 1.436, 9.561], [2.075, 9.088, 11.422], [9.324, 9.931, 8.262], [9.896, 4.157, 9.805], [3.969, 6.852, 8.766], [2.619, 8.9, 7.378], [6.53, 4.688, 8.084], [8.943, 7.71, 12.861], [6.356, 1.14, 10.516], [3.077, 2.262, 8.21], [6.088, 8.315, 7.029], [6.265, 6.781, 6.539], [9.362, 5.679, 9.786], [1.371, 2.802, 10.878], [3.602, 1.123, 5.552], [3.393, 1.857, 12.138], [8.343, 5.433, 6.239], [1.749, 6.509, 7.74], [4.176, 5.827, 20.006], [0.47, 5.889, 13.09], [5.746, 3.326, 8.461], [8.943, 0.876, 8.935], [4.191, 6.44, 10.337], [5.972, 8.356, 8.662], [3.092, 10.142, 5.05], [4.138, 3.494, 8.31], [9.273, 8.532, 19.036], [0.262, 7.623, 21.744], [0.311, 9.374, 23.699], [1.972, 9.097, 20.17], [1.677, 9.373, 22.224], [7.11, 2.326, 14.698], [9.6, 4.239, 18.63], [6.926, 2.366, 22.243], [7.352, 7.542, 19.161], [5.514, 0.621, 21.754], [9.07, 5.094, 16.928], [1.497, 2.276, 20.099], [9.517, 4.117, 23.335], [2.068, 10.05, 15.159], [8.369, 9.37, 23.765], [0.724, 4.084, 19.607], [7.646, 6.516, 17.387], [8.037, 4.116, 21.956], [6.642, 2.49, 20.139], [6.925, 5.867, 22.242], [3.112, 9.371, 23.759], [8.371, 5.87, 23.764], [1.676, 2.372, 22.222], [8.016, 3.409, 16.781], [3.925, 7.69, 19.733], [4.133, 2.819, 19.252], [5.444, 7.598, 18.357], [6.929, 9.368, 22.238], [7.493, 0.07, 15.572], [1.665, 7.512, 15.514], [5.555, 2.366, 23.715], [5.51, 4.116, 21.756], [1.675, 5.873, 22.224], [2.792, 7.623, 21.94], [4.656, 0.883, 14.333], [8.04, 7.618, 21.951], [9.516, 7.619, 23.334], [5.505, 4.227, 19.692], [5.933, 1.482, 17.507], [5.511, 7.612, 21.756], [8.37, 2.366, 23.768], [9.518, 0.619, 23.333], [5.556, 5.864, 23.715], [1.253, 0.936, 16.219], [0.26, 4.121, 21.743], [6.035, 0.677, 19.448], [6.668, 8.997, 13.458], [7.96, 0.583, 18.537], [0.313, 2.372, 23.7], [3.576, 3.374, 17.406], [6.759, 9.304, 20.073], [4.259, 4.12, 23.337], [5.555, 9.368, 23.706], [0.65, 7.715, 19.383], [1.221, 5.949, 20.167], [2.794, 0.62, 21.938], [3.222, 9.168, 12.604], [4.259, 7.619, 23.337], [5.335, 4.579, 17.691], [6.992, 5.847, 20.094], [2.406, 0.544, 19.407], [2.79, 4.125, 21.941], [0.312, 5.87, 23.701], [6.495, 0.415, 13.862], [0.265, 0.626, 21.743], [4.26, 0.619, 23.335], [2.57, 1.481, 17.666], [0.066, 6.572, 17.754], [8.042, 0.618, 21.948], [5.354, 6.391, 16.616], [3.113, 2.371, 23.751], [3.113, 5.873, 23.756], [4.53, 8.08, 15.584], [2.042, 3.913, 13.467], [3.672, 2.449, 13.919], [9.854, 3.265, 12.337], [7.276, 8.595, 10.948], [1.964, 4.325, 18.033], [2.319, 5.577, 12.683], [0.919, 10.153, 18.178], [7.66, 1.527, 16.734], [9.719, 0.928, 16.796], [6.378, 5.53, 15.175], [4.946, 3.697, 13.972], [4.809, 7.829, 10.925], [4.216, 10.192, 19.353], [3.11, 8.427, 14.438], [0.322, 2.263, 14.811], [7.009, 4.107, 14.161], [2.469, 7.362, 18.3], [1.722, 6.164, 16.73], [3.242, 6.735, 13.686], [9.571, 10.262, 18.285], [0.121, 3.865, 14.003], [0.456, 4.931, 15.841], [2.803, 2.531, 15.597], [3.492, 5.474, 16.34], [6.675, 6.528, 12.503]]}, "run_times": ["melt and quench of 2 cells with the learned potential PET-MAD, 64 runs (170 atoms): 2,083 to 6,668 s each on 4 vCPUs (AMD EPYC, Intel Xeon).", "r²SCAN relaxation, 128 runs (170 atoms): 102 to 1,479 s each on 16 vCPUs (AMD EPYC, Intel Xeon).", "HSE06 single point, 4 runs (170 atoms): 487 to 857 s each on 16 vCPUs (AMD EPYC, Intel Xeon)."]}